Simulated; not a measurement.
{"formula": "YSc5In6", "space_group": "Immm", "property": "orbital make-up of the electronic states", "method": {"name": "r²SCAN, with Löwdin's projections of the states", "program": "our DFT code", "known_error": "In our tests on 61 crystals, our DFT code and VASP agreed within 0.05 eV on a centre and 1 point on a share nine times in ten, but another choice of orbitals often changes a share by 10 to 60% of itself, and typically moves a centre by 0.1 eV, or by 0.3 for an early metal's d and 0.7 for a metal's p."}, "notes": ["Our DFT code projects the states on free atoms' orbitals, made orthogonal by Löwdin's method, and our own script averages over energy, so counts and shares are approximate.", "A shell's centre is the mean energy of the middle 80% of its filled states, over all its element's atoms, and its marks are the means around their 10% and 90% points. Its count includes its share of the bonds, so a formally empty shell has one too.", "Energies are from the Fermi level, and states are counted down to −17 eV. A shell may have gaps between its marks, so its centre is a mean and needn't be a level. Weight in a distant band can pull a mark far out, and the centre too.", "Densities of states are of both spins, and are converged to about 5%, except beside narrow peaks and in dips. Those at the Fermi level are averaged over about 0.1 eV, so beside a steep edge they take in its tail.", "The rest of the states lies in shells that aren't named, such as most elements' outer s, or in no orbital, as between the atoms. Most metals' empty p shells aren't projected on, so their neighbours' counts and shares take in part of that weight.", "The d shells of Y and Sc are wide enough to take in part of the neighbours' states, so their weight in the filled states and at the Fermi level can be too high.", "These states are calculated without spin–orbit coupling, which would split In 5p.", "The remaining notes are on the crystal's structure and ground state.", "r²SCAN can give a metal moments that are too large, or that the real one lacks, and can choose the wrong order."], "values": {"filled_shells": {"Y 4d": {"electrons_per_atom": 2.3, "centre_eV": -1.94, "lower_mark_eV": -5.6, "upper_mark_eV": -0.3}, "Sc 3d": {"electrons_per_atom": 1.9, "centre_eV": -1.4, "lower_mark_eV": -4.5, "upper_mark_eV": -0.2}, "In 5s": {"electrons_per_atom": 1.1, "centre_eV": -5.89, "lower_mark_eV": -7.9, "upper_mark_eV": -2.8}, "In 5p": {"electrons_per_atom": 2.4, "centre_eV": -2.48, "lower_mark_eV": -6.2, "upper_mark_eV": -0.8}}, "states_at_the_fermi_level_per_eV_per_atom": 0.56, "mean_states_per_eV_per_atom_in_ranges_from_the_fermi_level": {"−1.5 to 0 eV": 0.64, "−0.3 to 0 eV": 0.49, "0 to 0.3 eV": 0.56, "0 to 1.5 eV": 0.73}, "shares_at_the_fermi_level_percent": {"Sc 3d": 64, "In 5p": 18, "Y 4d": 11, "In 5s": 2, "the rest": 6}, "states_at_the_fermi_level_per_eV_per_atom_of_its_element": {"Y 4d": 0.73, "Sc 3d": 0.85, "In 5s": 0.02, "In 5p": 0.2}}, "structure": {"cell": {"a": 4.576, "b": 8.772, "c": 13.745}, "sites": [["Y", "2a", 0, 0, 0], ["Sc", "2d", 0.5, 0, 0.5], ["Sc", "4i", 0, 0, 0.3328], ["Sc", "4j", 0.5, 0, 0.1701], ["In", "4h", 0, 0.2447, 0.5], ["In", "8l", 0, 0.2525, 0.1685]], "relaxed_in": "r²SCAN", "starting_structure": "a calculated one from the Alexandria database"}, "ground_state": {"method": "r²SCAN", "program": "our DFT code", "energy_above_hull_meV_per_atom": 11, "magnetic_order": "antiferromagnetic"}, "notes_on_the_results": {"notes": ["Within 1.5 eV of the Fermi level the density of states, per eV and atom and averaged over about 0.1 eV, is highest (1.00) at +1.10 eV. Within 1.5 eV of the Fermi level it is lowest (0.47) at −0.20 eV."]}, "run_times": {"this_property": ["Our DFT code, r²SCAN single point with density of states (24 atoms, 96 k-points, 560-point k-mesh for the density of states, spin-polarised): 2.3 min on 16 vCPUs (AMD EPYC)."]}}